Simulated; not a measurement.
{"formula": "LaPTe", "space_group": "Pnma", "property": "band gap", "method": {"name": "HSE06, without phonons or spin–orbit coupling, but for the values that name the coupling", "program": "dft", "known_error": "In our tests HSE06 closed several narrow gaps, of up to 0.3 eV, and an optical one of 0.75 eV. A zero can also be false where the real crystal has a lower symmetry."}, "notes": ["The calculation keeps the crystal's symmetry, so it could miss a gap that needs orbitals or charges to order, or atoms to pair."], "caution": "The crystal's structure or ground state is in some doubt; see the notes after the results.", "structure": {"cell": {"a": 7.885, "b": 4.063, "c": 10.223}, "sites": [["La", "4c", 0.2277, 0.25, 0.1548], ["P", "4c", 0.0762, 0.25, 0.4643], ["Te", "4c", 0.0905, 0.25, 0.8506]], "relaxed_in": "r²SCAN+rVV10", "starting_structure": "a calculated one from the Alexandria database"}, "values": {"band_gap_eV": 0.0, "band_gap_with_spin_orbit_eV": 0.0}, "ground_state": {"method": "r²SCAN+rVV10", "program": "dft", "energy_above_hull_meV_per_atom": 55, "band_gap_eV": 0.0, "band_gap_with_spin_orbit_eV": 0.0, "magnetic_order": "none"}, "notes_on_the_results": {"notes": ["The bands touch, cross or nearly do, so any gap is under 0.05 eV.", "The band edges aren't followed once the gap has closed, so how far the bands overlap or have crossed is unknown.", "When HSE06 is made self-consistent with spin–orbit coupling, any gap is still under 0.05 eV.", "The remaining notes are on the crystal's structure and ground state.", "Another structure of this formula, one built by analogy with a form of LaPS, in space group Pnma too but with its atoms arranged differently, lies 39 meV per atom below the crystal.", "The ground state's bands, in r²SCAN+rVV10, touch or overlap only slightly, and that functional can close a real gap."]}, "run_times": {"this_property": ["HSE06 single point with band energies (12 atoms, 72 k-points, bands at 9 k-points): 41 s on 16 vCPUs (AMD EPYC).", "HSE06+SOC single point with band energies (12 atoms, 72 k-points, bands at 3 k-points): 3.8 min on 32 vCPUs (AMD EPYC).", "Together these used 2.2 vCPU-hours."]}}